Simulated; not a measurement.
{"material": "monolayer PtS₂ on RuO₂(110)", "family": "contacts to monolayer semiconductors", "design": {"channel": "PtS2", "contact": "RuO2", "face": null}, "system": "monolayer PtS₂ on RuO₂(110)", "channel": "PtS₂", "contact": "RuO₂", "contact_structure": "rutile", "contact_face": "(110)", "method": "One unstrained sheet on a slab of the contact, relaxed in r²SCAN+rVV10 by our DFT code, with 0.1 eV of Gaussian smearing, from a structure that the learned potential PET-MAD had chosen and relaxed. The free sheet's HSE06 band edges, with spin–orbit shifts from r²SCAN in VASP, are placed by the electrostatic potential at the sheet's innermost atoms. The values are the cells' weighted mean.", "check_against_measurements": {"summary": "Against published spectra of 18 monolayers on clean conductors (such as those of Bruix et al.), hole barriers were 0.20 eV off (root mean square, and 0.64 at worst), and the change from one channel to another 0.13 eV off, while three monolayer transistors' electron barriers (Xing et al. and Liu et al.) were 0.16 to 0.63 eV under the calculated ones. The change from one contact to another is much less sure: in those spectra it was 0.23 eV off, no better than predicting no change (0.20), and in devices, mostly of thicker flakes that were calculated as one sheet, it was 0.34 eV off against 0.42, a gain that rests on one laboratory's series, with only 5 of 14 large calculated changes measured at half their size or more. One more measured contact gave no result, as its relaxation didn't settle. A later comparison, with one spectrum each of MoSSe, WSSe, PtTe₂, phosphorene, arsenene and PbI₂ (such as that of Sakano et al.), was worse: their hole barriers were 0.38 eV off (0.73 for phosphorene), and a change of channel 0.41 eV, against 0.73 for predicting none. Beyond those, only the dichalcogenides of Mo and W, PtSe₂, InSe and GaSe were compared. The other properties, the metallic compounds and most of the other contacts weren't.", "properties": {"electron barrier": {"bar": "missed, with an error of 0.23 eV in a change of contact in spectra, against 0.20 for predicting no change, though it met the bar in devices and, over all the spectra, for a change of channel", "least_change_taken_as_resolved": "0.45 eV"}, "hole barrier": {"bar": "missed, with an error of 0.23 eV in a change of contact in spectra, against 0.20 for predicting no change, though it met the bar in devices and, over all the spectra, for a change of channel", "least_change_taken_as_resolved": "0.45 eV"}}, "failed": {"a barrier's change between two contacts, against spectra": "an error in a change of 0.23 eV, against a bar of 0.40 and 0.20 for predicting no change, though it beat that against devices"}}, "limits": "This is an ideal, clean and static contact to an undoped sheet, unlike a metal that is evaporated straight onto one. The free sheet's edges are moved rigidly, which leaves out the contact's screening of the gap and the mixing of their states. Barriers read from transistors can be far lower. Only pure Fe, Co and Ni have spin, and no charge density wave is looked for, though a contact's free top layer can relax into one. The sheet can shift one thin slab's work function by up to about 0.3 eV.", "definitions": "The electron barrier is the sheet's conduction edge less the Fermi level, and the hole barrier the Fermi level less its valence edge. The spacing is between the two facing planes of atoms. The work of separation parts the two without letting either relax.", "free_sheet": {"structure": "1T", "lattice_A": [3.523, 3.523], "ionisation_energy_eV": 6.964, "electron_affinity_eV": 4.313}, "values": {"electron_barrier_eV": 1.316, "hole_barrier_eV": 1.335, "work_function_of_slab_underside_eV": 5.471, "vacuum_level_change_on_adding_sheet_eV": 0.157, "rigid_work_of_separation_J_per_m2": 0.395, "spacing_between_outer_planes_A": 2.319}, "cells": [{"contact_thickness": "9 planes", "contact_strains": [-0.0173, -0.0237], "area_A2": 75.25, "weight": 0.5, "values": {"electron_barrier_eV": 1.316, "hole_barrier_eV": 1.335, "work_function_of_slab_underside_eV": 5.472, "vacuum_level_change_on_adding_sheet_eV": 0.155, "rigid_work_of_separation_J_per_m2": 0.394, "spacing_between_outer_planes_A": 2.317}, "largest_force_eV_per_A": 0.02, "structure_from_learned_potential": {"cell_A": [[0.0, 6.103, 0.0], [-12.331, -3.051, 0.0], [0.0, 0.0, 27.599]], "symbols": ["Pt", "S", "S", "Pt", "S", "S", "Pt", "S", "S", "Pt", "S", "S", "Pt", "S", "S", "Pt", "S", "S", "Pt", "S", "S", "O", "O", "O", "O", "O", "O", "O", "O", "O", "O", "O", "O", "Ru", "Ru", "Ru", "Ru", "Ru", "Ru", "Ru", "Ru", "O", "O", "O", "O", "O", "O", "O", "O", "O", "O", "O", "O", "O", "O", "O", "O", "Ru", "Ru", "Ru", "Ru", "Ru", "Ru", "Ru", "Ru", "O", "O", "O", "O", "O", "O", "O", "O", "O", "O", "O", "O", "O", "O", "O", "O", "Ru", "Ru", "Ru", "Ru", "Ru", "Ru", "Ru", "Ru", "O", "O", "O", "O"], "positions_A": [[-18.948, 0.678, 19.331], [-18.936, 2.723, 20.584], [-17.181, 1.693, 18.08], [-15.427, 0.674, 19.316], [-15.427, 2.7, 20.563], [-13.672, 1.693, 18.079], [-17.19, 3.726, 19.317], [-17.192, 5.763, 20.572], [-15.427, 4.746, 18.04], [-11.906, 0.678, 19.331], [-11.918, 2.723, 20.584], [-10.132, 1.698, 18.086], [-13.664, 3.726, 19.317], [-13.662, 5.763, 20.572], [-11.883, 4.748, 18.132], [-8.382, 0.676, 19.351], [-8.365, 2.709, 20.598], [-6.638, 1.697, 18.131], [-10.14, 3.727, 19.351], [-10.158, 5.76, 20.599], [-8.39, 4.75, 18.085], [0.022, -0.003, 15.738], [-6.192, -0.003, 15.738], [-0.02, 3.054, 15.724], [-6.148, 3.053, 15.725], [-1.911, 4.574, 14.604], [-8.076, -1.533, 14.585], [-1.908, 1.518, 14.582], [-8.076, 1.525, 14.596], [-10.428, 1.518, 14.587], [-4.262, 4.573, 14.607], [-10.429, -1.527, 14.597], [-4.265, 1.517, 14.584], [-0.003, 4.578, 14.607], [-6.172, -1.525, 14.608], [-0.006, 1.522, 14.598], [-6.17, 1.522, 14.597], [-3.087, -0.006, 14.465], [-9.249, -0.005, 14.464], [-3.087, 3.043, 14.473], [-9.256, 3.046, 14.463], [0.0, 0.0, 13.291], [-6.166, 0.0, 13.291], [0.0, 3.051, 13.291], [-6.166, 3.051, 13.291], [-9.249, 3.051, 12.587], [-3.083, 0.0, 12.587], [-9.249, 0.0, 12.587], [-3.083, 3.051, 12.587], [-11.132, 1.526, 11.342], [-4.966, 4.577, 11.342], [-11.132, -1.526, 11.342], [-4.966, 1.526, 11.342], [-7.366, 1.526, 11.342], [-1.2, 4.577, 11.342], [-7.366, -1.526, 11.342], [-1.2, 1.526, 11.342], [-9.249, 1.526, 11.342], [-3.083, 4.577, 11.342], [-9.249, -1.526, 11.342], [-3.083, 1.526, 11.342], [0.0, 0.0, 11.342], [-6.166, 0.0, 11.342], [0.0, 3.051, 11.342], [-6.166, 3.051, 11.342], [-9.249, 3.051, 10.066], [-3.083, 0.0, 10.066], [-9.249, 0.0, 10.066], [-3.083, 3.051, 10.066], [-6.166, 3.051, 9.422], [0.0, 0.0, 9.422], [-6.166, 0.0, 9.422], [0.0, 3.051, 9.422], [-8.049, 1.526, 8.077], [-1.883, 4.577, 8.077], [-8.049, -1.526, 8.077], [-1.883, 1.526, 8.077], [-4.283, 1.526, 8.077], [-10.448, 1.526, 8.077], [-4.283, 4.577, 8.077], [-10.448, -1.526, 8.077], [-6.166, 1.526, 8.144], [0.0, 4.577, 8.144], [-6.166, -1.526, 8.144], [0.0, 1.526, 8.144], [-9.249, 3.051, 8.144], [-3.083, 0.0, 8.144], [-9.249, 0.0, 8.144], [-3.083, 3.051, 8.144], [-6.166, 3.051, 7.0], [0.0, 0.0, 7.0], [-6.166, 0.0, 7.0], [0.0, 3.051, 7.0]]}, "structure_after_dft": {"cell_A": [[0.0, 6.103, 0.0], [-12.331, -3.051, 0.0], [0.0, 0.0, 27.599]], "symbols": ["Pt", "S", "S", "Pt", "S", "S", "Pt", "S", "S", "Pt", "S", "S", "Pt", "S", "S", "Pt", "S", "S", "Pt", "S", "S", "O", "O", "O", "O", "O", "O", "O", "O", "O", "O", "O", "O", "Ru", "Ru", "Ru", "Ru", "Ru", "Ru", "Ru", "Ru", "O", "O", "O", "O", "O", "O", "O", "O", "O", "O", "O", "O", "O", "O", "O", "O", "Ru", "Ru", "Ru", "Ru", "Ru", "Ru", "Ru", "Ru", "O", "O", "O", "O", "O", "O", "O", "O", "O", "O", "O", "O", "O", "O", "O", "O", "Ru", "Ru", "Ru", "Ru", "Ru", "Ru", "Ru", "Ru", "O", "O", "O", "O"], "positions_A": [[-18.947, 0.746, 19.305], [-18.938, 2.789, 20.559], [-17.162, 1.757, 18.07], [-15.426, 0.744, 19.328], [-15.426, 2.778, 20.554], [-13.689, 1.757, 18.069], [-17.189, 3.796, 19.301], [-17.206, 5.826, 20.56], [-15.425, 4.822, 18.038], [-11.904, 0.746, 19.306], [-11.913, 2.789, 20.56], [-10.127, 1.767, 18.054], [-13.662, 3.796, 19.302], [-13.645, 5.826, 20.561], [-11.887, 4.817, 18.098], [-8.38, 0.747, 19.322], [-8.366, 2.778, 20.564], [-6.633, 1.766, 18.097], [-10.14, 3.798, 19.322], [-10.153, 5.83, 20.564], [-8.393, 4.818, 18.053], [0.037, 0.0, 15.866], [-6.205, 0.0, 15.866], [-0.01, 3.057, 15.638], [-6.155, 3.056, 15.637], [-1.901, 4.576, 14.582], [-8.067, -1.525, 14.563], [-1.9, 1.517, 14.568], [-8.067, 1.517, 14.575], [-10.43, 1.526, 14.564], [-4.265, 4.576, 14.582], [-10.431, -1.534, 14.576], [-4.266, 1.517, 14.568], [0.002, 4.628, 14.623], [-6.168, -1.474, 14.623], [-0.002, 1.481, 14.616], [-6.164, 1.481, 14.616], [-3.083, -0.005, 14.448], [-9.252, -0.005, 14.457], [-3.083, 3.045, 14.472], [-9.245, 3.047, 14.456], [0.0, 0.0, 13.292], [-6.166, 0.0, 13.292], [0.0, 3.051, 13.292], [-6.166, 3.051, 13.292], [-9.249, 3.051, 12.585], [-3.083, 0.0, 12.585], [-9.249, 0.0, 12.585], [-3.083, 3.051, 12.585], [-11.132, 1.526, 11.352], [-4.966, 4.577, 11.352], [-11.132, -1.526, 11.352], [-4.966, 1.526, 11.352], [-7.366, 1.526, 11.352], [-1.2, 4.577, 11.352], [-7.366, -1.526, 11.352], [-1.2, 1.526, 11.352], [-9.249, 1.526, 11.349], [-3.083, 4.577, 11.349], [-9.249, -1.526, 11.349], [-3.083, 1.526, 11.349], [0.0, 0.0, 11.349], [-6.166, 0.0, 11.349], [0.0, 3.051, 11.349], [-6.166, 3.051, 11.349], [-9.249, 3.051, 10.077], [-3.083, 0.0, 10.077], [-9.249, 0.0, 10.077], [-3.083, 3.051, 10.077], [-6.166, 3.051, 9.453], [0.0, 0.0, 9.453], [-6.166, 0.0, 9.453], [0.0, 3.051, 9.453], [-8.049, 1.526, 8.099], [-1.883, 4.577, 8.099], [-8.049, -1.526, 8.099], [-1.883, 1.526, 8.099], [-4.283, 1.526, 8.099], [-10.448, 1.526, 8.099], [-4.283, 4.577, 8.099], [-10.448, -1.526, 8.099], [-6.166, 1.526, 8.167], [0.0, 4.577, 8.167], [-6.166, -1.526, 8.167], [0.0, 1.526, 8.167], [-9.249, 3.051, 8.167], [-3.083, 0.0, 8.167], [-9.249, 0.0, 8.167], [-3.083, 3.051, 8.167], [-6.166, 3.051, 7.04], [0.0, 0.0, 7.04], [-6.166, 0.0, 7.04], [0.0, 3.051, 7.04]]}}, {"contact_thickness": "12 planes", "contact_strains": [-0.0173, -0.0237], "area_A2": 75.25, "weight": 0.5, "values": {"electron_barrier_eV": 1.316, "hole_barrier_eV": 1.335, "work_function_of_slab_underside_eV": 5.469, "vacuum_level_change_on_adding_sheet_eV": 0.159, "rigid_work_of_separation_J_per_m2": 0.396, "spacing_between_outer_planes_A": 2.321}, "largest_force_eV_per_A": 0.028, "structure_from_learned_potential": {"cell_A": [[0.0, 6.103, 0.0], [-12.331, -3.051, 0.0], [0.0, 0.0, 30.793]], "symbols": ["Pt", "S", "S", "Pt", "S", "S", "Pt", "S", "S", "Pt", "S", "S", "Pt", "S", "S", "Pt", "S", "S", "Pt", "S", "S", "O", "O", "O", "O", "O", "O", "O", "O", "O", "O", "O", "O", "Ru", "Ru", "Ru", "Ru", "Ru", "Ru", "Ru", "Ru", "O", "O", "O", "O", "O", "O", "O", "O", "O", "O", "O", "O", "O", "O", "O", "O", "Ru", "Ru", "Ru", "Ru", "Ru", "Ru", "Ru", "Ru", "O", "O", "O", "O", "O", "O", "O", "O", "O", "O", "O", "O", "O", "O", "O", "O", "Ru", "Ru", "Ru", "Ru", "Ru", "Ru", "Ru", "Ru", "O", "O", "O", "O", "O", "O", "O", "O", "O", "O", "O", "O", "O", "O", "O", "O", "Ru", "Ru", "Ru", "Ru", "Ru", "Ru", "Ru", "Ru", "O", "O", "O", "O"], "positions_A": [[-15.447, 0.676, 22.509], [-15.449, 2.702, 23.757], [-13.692, 1.695, 21.273], [-11.926, 0.68, 22.527], [-11.938, 2.725, 23.779], [-10.154, 1.7, 21.28], [-13.684, 3.728, 22.513], [-13.684, 5.765, 23.767], [-11.905, 4.75, 21.328], [-8.402, 0.678, 22.544], [-8.385, 2.711, 23.791], [-6.659, 1.698, 21.323], [-10.161, 3.73, 22.545], [-10.178, 5.762, 23.793], [-8.412, 4.752, 21.277], [-4.879, 0.677, 22.509], [-4.882, 2.714, 23.764], [-3.114, 1.697, 21.234], [-6.637, 3.731, 22.523], [-6.625, 5.776, 23.775], [-4.87, 4.746, 21.273], [0.02, -0.002, 18.933], [-6.192, -0.002, 18.932], [-0.022, 3.054, 18.918], [-6.147, 3.054, 18.919], [-1.911, 4.574, 17.797], [-8.076, -1.532, 17.777], [-1.909, 1.518, 17.775], [-8.076, 1.526, 17.791], [-10.428, 1.518, 17.782], [-4.262, 4.574, 17.802], [-10.429, -1.526, 17.792], [-4.265, 1.517, 17.777], [-0.003, 4.578, 17.802], [-6.173, -1.525, 17.802], [-0.006, 1.523, 17.791], [-6.17, 1.523, 17.791], [-3.087, -0.006, 17.658], [-9.249, -0.004, 17.657], [-3.087, 3.044, 17.665], [-9.256, 3.047, 17.656], [0.0, 0.0, 16.483], [-6.166, 0.0, 16.483], [0.0, 3.051, 16.483], [-6.166, 3.051, 16.483], [-9.249, 3.051, 15.781], [-3.083, 0.0, 15.781], [-9.249, 0.0, 15.781], [-3.083, 3.051, 15.781], [-11.132, 1.526, 14.534], [-4.966, 4.577, 14.534], [-11.132, -1.526, 14.534], [-4.966, 1.526, 14.534], [-7.366, 1.526, 14.534], [-1.2, 4.577, 14.534], [-7.366, -1.526, 14.534], [-1.2, 1.526, 14.534], [-9.249, 1.526, 14.54], [-3.083, 4.577, 14.54], [-9.249, -1.526, 14.54], [-3.083, 1.526, 14.54], [0.0, 0.0, 14.54], [-6.166, 0.0, 14.54], [0.0, 3.051, 14.54], [-6.166, 3.051, 14.54], [-9.249, 3.051, 13.285], [-3.083, 0.0, 13.285], [-9.249, 0.0, 13.285], [-3.083, 3.051, 13.285], [-6.166, 3.051, 12.593], [0.0, 0.0, 12.593], [-6.166, 0.0, 12.593], [0.0, 3.051, 12.593], [-8.049, 1.526, 11.343], [-1.883, 4.577, 11.343], [-8.049, -1.526, 11.343], [-1.883, 1.526, 11.343], [-4.283, 1.526, 11.343], [-10.448, 1.526, 11.343], [-4.283, 4.577, 11.343], [-10.448, -1.526, 11.343], [-6.166, 1.526, 11.337], [0.0, 4.577, 11.337], [-6.166, -1.526, 11.337], [0.0, 1.526, 11.337], [-9.249, 3.051, 11.337], [-3.083, 0.0, 11.337], [-9.249, 0.0, 11.337], [-3.083, 3.051, 11.337], [-6.166, 3.051, 10.069], [0.0, 0.0, 10.069], [-6.166, 0.0, 10.069], [0.0, 3.051, 10.069], [-3.083, 3.051, 9.421], [-9.249, 3.051, 9.421], [-3.083, 0.0, 9.421], [-9.249, 0.0, 9.421], [-4.966, 1.526, 8.078], [-11.132, 1.526, 8.078], [-4.966, 4.577, 8.078], [-11.132, -1.526, 8.078], [-1.2, 1.526, 8.078], [-7.366, 1.526, 8.078], [-1.2, 4.577, 8.078], [-7.366, -1.526, 8.078], [-3.083, 1.526, 8.145], [-9.249, 1.526, 8.145], [-3.083, 4.577, 8.145], [-9.249, -1.526, 8.145], [-6.166, 3.051, 8.145], [0.0, 0.0, 8.145], [-6.166, 0.0, 8.145], [0.0, 3.051, 8.145], [-3.083, 3.051, 7.0], [-9.249, 3.051, 7.0], [-3.083, 0.0, 7.0], [-9.249, 0.0, 7.0]]}, "structure_after_dft": {"cell_A": [[0.0, 6.103, 0.0], [-12.331, -3.051, 0.0], [0.0, 0.0, 30.793]], "symbols": ["Pt", "S", "S", "Pt", "S", "S", "Pt", "S", "S", "Pt", "S", "S", "Pt", "S", "S", "Pt", "S", "S", "Pt", "S", "S", "O", "O", "O", "O", "O", "O", "O", "O", "O", "O", "O", "O", "Ru", "Ru", "Ru", "Ru", "Ru", "Ru", "Ru", "Ru", "O", "O", "O", "O", "O", "O", "O", "O", "O", "O", "O", "O", "O", "O", "O", "O", "Ru", "Ru", "Ru", "Ru", "Ru", "Ru", "Ru", "Ru", "O", "O", "O", "O", "O", "O", "O", "O", "O", "O", "O", "O", "O", "O", "O", "O", "Ru", "Ru", "Ru", "Ru", "Ru", "Ru", "Ru", "Ru", "O", "O", "O", "O", "O", "O", "O", "O", "O", "O", "O", "O", "O", "O", "O", "O", "Ru", "Ru", "Ru", "Ru", "Ru", "Ru", "Ru", "Ru", "O", "O", "O", "O"], "positions_A": [[-15.445, 0.745, 22.52], [-15.446, 2.78, 23.746], [-13.708, 1.758, 21.261], [-11.923, 0.748, 22.498], [-11.931, 2.791, 23.752], [-10.147, 1.768, 21.245], [-13.681, 3.798, 22.494], [-13.664, 5.827, 23.754], [-11.908, 4.819, 21.29], [-8.399, 0.749, 22.512], [-8.386, 2.78, 23.754], [-6.652, 1.768, 21.288], [-10.159, 3.8, 22.512], [-10.172, 5.831, 23.755], [-8.411, 4.82, 21.244], [-4.877, 0.746, 22.493], [-4.894, 2.776, 23.752], [-3.112, 1.772, 21.231], [-6.635, 3.799, 22.497], [-6.626, 5.842, 23.75], [-4.849, 4.809, 21.262], [0.034, 0.0, 19.059], [-6.207, 0.001, 19.059], [-0.009, 3.056, 18.821], [-6.156, 3.056, 18.819], [-1.902, 4.576, 17.773], [-8.068, -1.524, 17.753], [-1.901, 1.518, 17.76], [-8.068, 1.516, 17.766], [-10.429, 1.528, 17.755], [-4.264, 4.577, 17.774], [-10.429, -1.535, 17.767], [-4.265, 1.517, 17.759], [0.002, 4.63, 17.813], [-6.168, -1.472, 17.812], [-0.002, 1.478, 17.805], [-6.164, 1.478, 17.805], [-3.083, -0.004, 17.636], [-9.253, -0.004, 17.646], [-3.083, 3.045, 17.661], [-9.244, 3.047, 17.645], [0.0, 0.0, 16.479], [-6.166, 0.0, 16.479], [0.0, 3.051, 16.479], [-6.166, 3.051, 16.479], [-9.249, 3.051, 15.777], [-3.083, 0.0, 15.777], [-9.249, 0.0, 15.777], [-3.083, 3.051, 15.777], [-11.132, 1.526, 14.541], [-4.966, 4.577, 14.541], [-11.132, -1.526, 14.541], [-4.966, 1.526, 14.541], [-7.366, 1.526, 14.541], [-1.2, 4.577, 14.541], [-7.366, -1.526, 14.541], [-1.2, 1.526, 14.541], [-9.249, 1.526, 14.54], [-3.083, 4.577, 14.54], [-9.249, -1.526, 14.54], [-3.083, 1.526, 14.54], [0.0, 0.0, 14.54], [-6.166, 0.0, 14.54], [0.0, 3.051, 14.54], [-6.166, 3.051, 14.54], [-9.249, 3.051, 13.287], [-3.083, 0.0, 13.287], [-9.249, 0.0, 13.287], [-3.083, 3.051, 13.287], [-6.166, 3.051, 12.602], [0.0, 0.0, 12.602], [-6.166, 0.0, 12.602], [0.0, 3.051, 12.602], [-8.049, 1.526, 11.349], [-1.883, 4.577, 11.349], [-8.049, -1.526, 11.349], [-1.883, 1.526, 11.349], [-4.283, 1.526, 11.349], [-10.448, 1.526, 11.349], [-4.283, 4.577, 11.349], [-10.448, -1.526, 11.349], [-6.166, 1.526, 11.346], [0.0, 4.577, 11.346], [-6.166, -1.526, 11.346], [0.0, 1.526, 11.346], [-9.249, 3.051, 11.346], [-3.083, 0.0, 11.346], [-9.249, 0.0, 11.346], [-3.083, 3.051, 11.346], [-6.166, 3.051, 10.074], [0.0, 0.0, 10.074], [-6.166, 0.0, 10.074], [0.0, 3.051, 10.074], [-3.083, 3.051, 9.446], [-9.249, 3.051, 9.446], [-3.083, 0.0, 9.446], [-9.249, 0.0, 9.446], [-4.966, 1.526, 8.095], [-11.132, 1.526, 8.095], [-4.966, 4.577, 8.095], [-11.132, -1.526, 8.095], [-1.2, 1.526, 8.095], [-7.366, 1.526, 8.095], [-1.2, 4.577, 8.095], [-7.366, -1.526, 8.095], [-3.083, 1.526, 8.166], [-9.249, 1.526, 8.166], [-3.083, 4.577, 8.166], [-9.249, -1.526, 8.166], [-6.166, 3.051, 8.166], [0.0, 0.0, 8.166], [-6.166, 0.0, 8.166], [0.0, 3.051, 8.166], [-3.083, 3.051, 7.041], [-9.249, 3.051, 7.041], [-3.083, 0.0, 7.041], [-9.249, 0.0, 7.041]]}}], "run_times": ["starting structure from the learned potential PET-MAD, 2 runs (93 to 117 atoms): 72 to 83 s each on 16 vCPUs (AMD EPYC).", "r²SCAN+rVV10 relaxation in our DFT code (93 atoms): 902 s on 16 vCPUs (AMD EPYC).", "r²SCAN+rVV10 single point in our DFT code, 2 runs (93 to 117 atoms): 118 to 177 s each on 60 vCPUs (AMD EPYC).", "r²SCAN+rVV10 single points on the whole and its two parts in our DFT code (93 atoms): 224 s on 16 vCPUs (AMD EPYC).", "r²SCAN+rVV10 relaxation in our DFT code (117 atoms): 1,281 s on 60 vCPUs (AMD EPYC).", "r²SCAN+rVV10 single points on the whole and its two parts in our DFT code (117 atoms): 242 s on 60 vCPUs (AMD EPYC)."]}